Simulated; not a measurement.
{"formula": "ErNiSn", "space_group": "Pnma", "property": "plasma frequency and Fermi velocity", "method": {"name": "r²SCAN", "program": "Our DFT code and BoltzTraP2 26.3.1", "known_error": "In our tests on 28 metals, its plasma frequencies missed the measured ones by 13% in the median and were mostly too high, most of all in the magnets Fe and FeSn, at 1.7 and 2.6 times the measured."}, "notes": ["BoltzTraP2 interpolated the bands from 2565 irreducible k-points. The sums over the Fermi surface are at 300 K, without spin–orbit coupling. The plasma frequency is Drude's, unscreened. All electrons are taken to have one mean free path λ, which isn't calculated. Correlations that make electrons heavier are left out.", "The remaining notes are on the crystal's structure and ground state.", "Er is calculated as trivalent, with its 4f electrons held in the core, so their moment and levels are left out. Its PAW file is pslibrary's, regenerated with an added f projector that was set by agreement with VASP.", "The ground state's values with spin–orbit coupling are our DFT code's without it, plus the changes that VASP finds in r²SCAN, since our DFT code can't add it with our PAW files that hold 4f electrons in the core."], "caution": "The crystal's structure or ground state is in some doubt; see the notes after the results.", "values": {"plasma_frequency_eV": 3.63, "rms_fermi_velocity_1e5_m_per_s": 4.49, "resistivity_times_mean_free_path_1e-16_ohm_m2": 17.6, "lowest_plasma_frequency_eV": 3.24, "highest_plasma_frequency_eV": 4.31, "resistivity_times_mean_free_path_along_best_axis_1e-16_ohm_m2": 12.2, "resistivity_times_mean_free_path_along_worst_axis_1e-16_ohm_m2": 24.9}, "structure": {"cell": {"a": 7.029, "b": 4.426, "c": 7.588}, "sites": [["Er", "4c", -0.0134, 0.25, 0.2032], ["Ni", "4c", 0.2011, 0.25, 0.5842], ["Sn", "4c", 0.3092, 0.25, 0.9129]], "relaxed_in": "r²SCAN", "starting_structure": "a measured one from the Crystallography Open Database"}, "ground_state": {"method": "r²SCAN", "program": "our DFT code", "energy_above_hull_meV_per_atom": 0, "magnetic_order_without_4f_moments": "none"}, "notes_on_the_results": {"notes": ["The plasma frequency is 4.31 eV along b, 3.25 along a and 3.24 along c, with a root mean square of 3.63. On their own k-mesh, these sums have 0.49 states per eV and atom at the Fermi level.", "The resistivity times λ is 12.2 × 10⁻¹⁶ Ω m² along b, 20.8 along a and 24.9 along c, with a harmonic mean of 17.6.", "The remaining notes are on the crystal's structure and ground state.", "Learned potentials relaxed some other structures of this formula and put them higher, and DFT didn't calculate them, so one may still be lower."]}, "run_times": {"this_property": ["Our DFT code, r²SCAN single point with band energies, 11 runs (12 atoms, 180 k-points): from 11 s (bands at 69 k-points) to 45 s (bands at 1,001 k-points) on 16 vCPUs (AMD EPYC), summing to 5.0 min.", "BoltzTraP2, band interpolation and Boltzmann transport, 5 runs (12 atoms, 6 bands): from 3 s (69 irreducible k-points) to 36 s (2,565 irreducible k-points) on 4 vCPUs (Intel Xeon), summing to 53 s.", "Together these used 84 vCPU-minutes."]}}